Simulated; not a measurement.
{"formula": "Ti3SnH2", "space_group": "Ama2", "property": "relaxed structure and formation energy", "method": {"name": "r²SCAN", "program": "dft", "known_error": "On compounds other than oxides and halides in our tests, it missed measured formation enthalpies by 0.06 eV per atom and volumes by 1.6% on average. Its competing phases and elements may have used any of our builds. Put on one zero, their energies agreed within 0.13 meV per atom in nine of ten, but about one magnetic run in fifty ended in another state."}, "notes": ["A learned potential took the relaxation's first steps, and DFT finished it. No distortion of lower symmetry was looked for, except any that an order of spins or orbitals brings, so the crystal may be unstable against one.", "The values with spin–orbit coupling rest on a further run, with no atom moved and the spins started along c. All the others leave it out.", "The hull is built from a list of measured and predicted phases of these elements, in the same method. Most of those were relaxed by a learned potential and then loosely by DFT, which in a few left the potential's cell as it was.", "In our tests the cohesive energies of 22 transition metals missed by 0.4 eV per atom on average, and a compound carries its elements' errors in proportion.", "The states at the Fermi level are averaged over about 0.1 eV.", "The formation energy leaves out zero-point energy, which matters with so much hydrogen.", "A label such as Ti1 counts that element's sites, in the structure's order.", "The formation energy is relative to ω-Ti (lower in r²SCAN than its usual form), grey Sn and H₂ molecules.", "Our list of phases has no other structure of this formula, so none was compared."], "caution": "Some of these results are doubtful; see the notes after them.", "values": {"formation_energy_eV_per_atom": -0.473, "energy_above_hull_meV_per_atom": 12, "cohesive_energy_eV_per_atom": 4.14, "band_gap_eV": 0.0, "states_at_fermi_level_per_eV_per_atom": 0.57, "unenhanced_sommerfeld_coefficient_mJ_per_K2_per_mol_of_atoms": 1.35, "density_g_per_cm3": 5.77, "volume_Å3_per_atom": 12.68, "magnetic_order": "ferromagnetic", "kind_of_order_is_decided_in_this_method": true, "net_moment_μB_per_formula_unit": 1.34, "formation_energy_with_spin_orbit_eV_per_atom": -0.473, "band_gap_with_spin_orbit_eV": 0.0, "states_at_fermi_level_with_spin_orbit_per_eV_per_atom": 0.58, "dimensions_of_bonding": 3, "is_polar": true, "nearest_neighbours_Å": {"Ti–H": 1.89, "Sn–H": 2.94}, "neighbours": {"Ti1": "2 H at 1.90 Å (120° apart), 10 Ti (2 at 2.67 and 8 at 3.16 to 3.33 Å) and 4 Sn (2 at 2.95 and 2 at 3.01 Å)", "Ti2": "3 H (2 at 1.89 and 1 at 1.91 Å), 10 Ti (2 at 2.64 to 2.70 and 8 at 3.16 to 3.33 Å) and 4 Sn (1 at 2.95, 2 at 2.98 and 1 at 3.03 Å)", "Ti3": "3 H at 1.90 Å, 10 Ti (2 at 2.64 to 2.70 and 8 at 3.26 to 3.30 Å) and 4 Sn (1 at 2.96, 2 at 2.99 and 1 at 3.01 Å)", "Sn": "8 H at 2.94 to 3.03 Å and 12 Ti at 2.95 to 3.03 Å", "H1": "4 Ti (2 at 1.89 and 2 at 1.90 Å) and 4 Sn (2 at 2.97 and 2 at 3.00 Å) [HTi₄ tetrahedron, angles 90 to 121°]", "H2": "4 Ti (3 at 1.90 and 1 at 1.91 Å) and 4 Sn (1 at 2.94, 2 at 2.99 and 1 at 3.03 Å)"}, "lowest_mixture_of_other_formulas": [{"formula": "Ti3SnH3", "space_group": "Pm-3n", "share_of_atoms": 0.583, "formation_energy_eV_per_atom": -0.516, "structure_is_from": "Alexandria"}, {"formula": "Ti3SnH", "space_group": "Pm-3m", "share_of_atoms": 0.417, "formation_energy_eV_per_atom": -0.441, "structure_is_from": "the Materials Project"}], "energy_above_that_mixture_meV_per_atom": 12}, "structure": {"cell": {"a": 5.345, "b": 7.586, "c": 7.503}, "sites": [["Ti", "4a", 0, 0, 0], ["Ti", "4b", 0.25, 0.1219, 0.3619], ["Ti", "4b", 0.25, 0.3739, 0.1192], ["Sn", "4b", 0.25, 0.2509, 0.7443], ["H", "4a", 0, 0, 0.4917], ["H", "4b", 0.25, 0.3728, 0.3728]], "relaxed_in": "r²SCAN", "before_relaxation": {"source": "a calculated one, made by putting other elements into a structure from the Materials Project or the Crystallography Open Database and relaxing it with the learned potential PET-OMat", "space_group": "Ama2", "cell": {"a": 5.353, "b": 7.586, "c": 7.538}, "sites": [["Ti", "4a", 0, 0, 0], ["Ti", "4b", 0.25, 0.1232, 0.3618], ["Ti", "4b", 0.25, 0.3741, 0.1186], ["Sn", "4b", 0.25, 0.249, 0.7437], ["H", "4a", 0, 0, 0.4908], ["H", "4b", 0.25, 0.3739, 0.3714]]}}, "notes_on_the_results": {"notes": ["Through its 2 H, Ti1 shares edges with 2 Sn, and corners with 6 Ti (Ti–H–Ti 89 to 122°) and 4 Sn. Through their 3 H, Ti2 and Ti3 each share a face with 1 Sn, edges with 1 Ti and 3 Sn, and corners with 7 Ti (Ti–H–Ti 88 to 122°) and 3 Sn. Through its 8 H, Sn shares faces with 2 Ti and 2 Sn, edges with 8 Ti and 6 Sn, and corners with 10 Ti and 6 Sn.", "DFT often gives a metal weak moments that the real one lacks, so this one's may not be real."]}, "run_times": {"relaxation_and_ground_state": ["The learned potential PET-MAD, first guess at the structure, which DFT may not use (12 atoms): 15 s on 4 vCPUs (Intel Xeon).", "r²SCAN single point, 6 runs (12 atoms): from 14 s (200 k-points, light settings) to 63 s (200 k-points, spin-polarised, light settings) on 4 vCPUs (Intel Xeon), summing to 4.2 min.", "r²SCAN single point, 6 runs (spin-polarised): from 14 s (24 atoms, 120 k-points, light settings) to 55 s (24 atoms, 300 k-points) on 16 vCPUs, summing to 3.1 min.", "r²SCAN relaxation, 2 runs (spin-polarised): 30 s (24 atoms, 300 k-points, 4 steps) and 31 s (12 atoms, 250 k-points, 5 steps) on 16 vCPUs.", "r²SCAN single point (12 atoms, 200 k-points, spin-polarised, light settings): 1.9 min on 16 vCPUs (Intel Xeon).", "r²SCAN single point with band energies (12 atoms, 600 k-points, bands at 231 k-points, spin-polarised): 20 s on 16 vCPUs (AMD EPYC).", "r²SCAN single point with density of states (12 atoms, 128 k-points, 1,024-point k-mesh for the density of states, spin-polarised): 11 s on 16 vCPUs (AMD EPYC).", "r²SCAN+SOC single point with density of states (12 atoms, 128 k-points, 1,024-point k-mesh for the density of states): 71 s on 16 vCPUs (Intel Xeon).", "Together these used 2.4 vCPU-hours."]}}